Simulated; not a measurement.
{"formula": "HgBrCl", "space_group": "P2_1/m", "property": "relaxed structure and formation energy", "method": {"name": "r²SCAN+rVV10", "program": "dft", "known_error": "On crystals of molecules or chains in our tests, it missed measured formation enthalpies by 0.07 eV per atom and volumes by 3% on average. Its competing phases and elements may have used any of our builds. Put on one zero, their energies agreed within 0.13 meV per atom in nine of ten, but about one magnetic run in fifty ended in another state."}, "notes": ["A learned potential took the relaxation's first steps, and DFT finished it. No distortion of lower symmetry was looked for, except any that an order of spins or orbitals brings, so the crystal may be unstable against one.", "The values with spin–orbit coupling rest on a further run, with no atom moved. All the others leave it out.", "The hull is built from a list of measured and predicted phases of these elements, in the same method. Most of those were relaxed by a learned potential and then loosely by DFT, which in a few left the potential's cell as it was.", "The cohesive energy is relative to free atoms, and not to free molecules.", "The formation energy is relative to solid Hg, solid Br₂ and Cl₂ molecules.", "In a crystal of molecules, the gap in r²SCAN+rVV10 was typically 35 to 45% narrower than by G₀W₀ in our tests."], "values": {"formation_energy_eV_per_atom": -0.687, "energy_above_hull_meV_per_atom": 6, "cohesive_energy_eV_per_atom": 1.87, "band_gap_eV": 2.58, "gap_is_direct": false, "least_direct_gap_eV": 2.78, "density_g_per_cm3": 5.88, "volume_Å3_per_atom": 29.77, "magnetic_order": "none", "formation_energy_with_spin_orbit_eV_per_atom": -0.681, "band_gap_with_spin_orbit_eV": 2.53, "least_direct_gap_with_spin_orbit_eV": 2.7, "dimensions_of_bonding": 0, "is_polar": false, "nearest_neighbours_Å": {"Hg–Cl": 2.38, "Hg–Br": 2.49}, "neighbours": {"Hg": "3 Cl (1 at 2.38 and 2 at 3.02 Å) and 3 Br (1 at 2.49 and 2 at 3.13 Å)", "Br": "3 Hg (1 at 2.49 and 2 at 3.13 Å)", "Cl": "3 Hg (1 at 2.38 and 2 at 3.02 Å)"}, "shortest_distances_of_other_pairs_Å": {"Hg–Hg": 3.98}, "lowest_mixture_of_other_formulas": [{"formula": "HgBr2", "space_group": "Cmc2_1", "share_of_atoms": 0.5, "formation_energy_eV_per_atom": -0.542, "structure_is_from": "the Materials Project"}, {"formula": "HgCl2", "space_group": "Pnma", "share_of_atoms": 0.5, "formation_energy_eV_per_atom": -0.845, "structure_is_from": "the Materials Project"}], "energy_above_that_mixture_meV_per_atom": 6}, "measured": ["Measured on HgClBr (phase not stated): density 5.72 g/cm³."], "structure": {"cell": {"a": 6.159, "b": 4.412, "c": 6.662, "beta": 99.36}, "sites": [["Hg", "2e", 0.0066, 0.25, 0.2492], ["Br", "2e", 0.2697, 0.25, 0.5745], ["Cl", "2e", 0.7554, 0.25, 0.9369]], "relaxed_in": "r²SCAN+rVV10", "before_relaxation": {"source": "a calculated one from the Open Quantum Materials Database", "space_group": "P2_1/m", "cell": {"a": 6.557, "b": 4.875, "c": 6.827, "beta": 101.47}, "sites": [["Hg", "2e", 0.003, 0.25, 0.2489], ["Br", "2e", 0.2536, 0.25, 0.5724], ["Cl", "2e", 0.7719, 0.25, 0.9359]]}}, "notes_on_the_results": {"notes": ["Through its 3 Br and 3 Cl, Hg shares edges with 6 Hg.", "The strongest bonds, judged by their lengths, form separate HgBrCl groups, and the shortest contact between those is Hg–Cl at 3.02 Å.", "Another structure of this formula, one built by analogy with a form of HgIBr, in space group Cmc2_1, is level with the crystal, and has nearly the same volume.", "No moments survive from a start with parallel spins.", "The band gap is indirect, from the zone-boundary point k = (0, 0, 0.5) to Γ. The least direct gap lies at Γ. Here k is in the reciprocal axes of the conventional cell."]}, "run_times": {"relaxation_and_ground_state": ["The learned potential PET-MAD, first guess at the structure, which DFT may not use (6 atoms): 19 s on 4 vCPUs (AMD EPYC).", "r²SCAN+rVV10 single point, 2 runs (6 atoms): 8 s (36 k-points) and 15 s (48 k-points, spin-polarised) on 4 vCPUs (Intel Xeon).", "r²SCAN+rVV10 relaxation (6 atoms, 48 k-points, 10 steps): 16 s on 4 vCPUs (Intel Xeon).", "r²SCAN+rVV10 relaxation (6 atoms, 210 k-points, 2 steps): 10 s on 16 vCPUs (Intel Xeon).", "r²SCAN+rVV10 single point with band energies, 2 runs (6 atoms, 54 k-points): 9 s (bands at 20 k-points) and 13 s (bands at 128 k-points) on 4 vCPUs (Intel Xeon).", "r²SCAN+rVV10+SOC single point with band energies (6 atoms, 36 k-points, bands at 13 k-points): 7 s on 16 vCPUs (Intel Xeon).", "Together these used 9.9 vCPU-minutes."]}}